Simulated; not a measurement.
{"material": "Ni2CuSn", "space_group": "Fm-3m (225)", "method": "Plane-wave PAW DFT in our DFT code, on a perfect, fully ordered crystal, which may really be disordered, or stable only at another pressure or temperature. The main method, r²SCAN, relaxed it at 0 K within its space group, and searched its primitive cell for a lower electronic or magnetic state. Its Fermi surface is in r²SCAN, PBEsol, LAK (the meta-GGA of Lebeda, Aschebrock and Kümmel), HSE06 and r²SCAN with spin–orbit coupling, all from that structure and any moments, with no further search. Spin–orbit coupling is left out unless it's named. The interpolated bands were cut into sheets at a row of energies, for a thermal mean at 295 K, and Chambers's formula was summed over the electrons' semiclassical orbits on them, without magnetic breakdown. Except in any section on phonons, the scattering isn't calculated. Every state is assumed to have either the same mean free path λ or the same relaxation time, whose size then cancels from the weak-field Hall coefficient.", "definitions": "The Hall tensor R is that of E = (R B) × J, and is negative for electrons. Its mean is a third of its trace. The Hall density is 1/|eR|, from that mean, and counts the carriers only for a single round pocket. ρλ is the resistivity times an equal path, and its mean is that of the mean conductivity. The Hall mobility is the size of the mean R over the mean resistivity, so in an anisotropic metal it mixes directions. It's left out where the anisotropy is extreme, or puts it above the mobility for every choice of axes. The ballistic conductance is per area of the named plane. x lies along a, y in the plane of a and b, and z at right angles to both.", "tests": "Our tests, as shares of a Hall tensor's largest component (or of 0.5e-10 m³/C, if that is more), for assumed scattering: in the main method, finer meshes and sheets moved about 4,000 metals' tensors at 0 K by a median 0.3%, about one in 100 by over 10%, and the worst by 56%. Our own sum over the triangles stands in for the orbits where the usual sheets failed, where ρλ differs over tenfold between directions, or where the tensors at 0 and 295 K lie very far apart. In PBEsol, VASP with BoltzTraP2 repeated 131 cells of up to 8 atoms within a median 2.5% for equal paths and 5% for equal times, though a tenth were over about 20% off, and the worst 73%. The finer settings moved the mean transverse magnetoresistance at 100 T nm by a median 0.3% of itself and up to 20%, where it's over 0.001%. HSE06's k-mesh is twice as coarse as the others', and neither it nor the phonons' meshes were tested.", "lab_check": "Our Hall coefficients missed their lab check, which was fixed beforehand for equal paths. In 15 nonmagnetic compounds at room temperature, two of them silicides and none an aluminide, the main method's differed from the measured ones by a median 59%, with one sign wrong, and 5 of 14 elements' signs were wrong too. For equal times the compounds' differed by 57%, with no sign wrong. With the phonons' own scattering they differed by 39%, with no sign wrong, in the 14 that gave a value. Most of the measurements are of films or were read off figures, and three doubtful ones were left out. Other studies of three of our worst misses, which we looked for only afterwards, differ from those used by up to tenfold and lie nearer to ours, so these figures may overstate our errors up to twofold.", "series": ["Crystals in Fm-3m with 2 Ni, 1 Sn and 1 X in the primitive cell: Hall coefficients"], "doubts": ["Some of these results are doubtful; see the notes after them."], "with_the_phonons'_scattering": {"method": "The linearised Boltzmann equation was solved at 295 K, at each functional's own 0 K lattice and without spin–orbit coupling, with harmonic phonons and their couplings from density-functional perturbation theory. It leaves out thermal expansion, anharmonicity, defects and all other scattering. The mean free path is ρλ over the resistivity, averaged over three axes.", "no_result": {"r²SCAN": "Its harmonic phonons have imaginary modes, of up to 3.2i meV, beside which the scattering has no converged value.", "PBEsol": "Its harmonic phonons have imaginary modes, of up to 3.9i meV, beside which the scattering has no converged value.", "RPBE": "Its harmonic phonons have imaginary modes, of up to 3.5i meV, beside which the scattering has no converged value."}}, "Hall_coefficient_at_295_K_for_assumed_scattering_1e-10_m3_C": {"r²SCAN": {"equal_mean_free_paths": 0.09, "equal_relaxation_times": 0.285}, "PBEsol": {"equal_mean_free_paths": 0.082, "equal_relaxation_times": 0.272}, "LAK": {"equal_mean_free_paths": 0.101, "equal_relaxation_times": 0.321}, "HSE06": {"equal_mean_free_paths": 0.093, "equal_relaxation_times": 0.186}, "r²SCAN with spin–orbit coupling": {"equal_mean_free_paths": 0.087, "equal_relaxation_times": 0.279}}, "its_mean_for_equal_paths": {"sign": "All 5 methods with a value have it positive, though they share that assumption.", "range_across_methods_1e-10_m3_C": 0.019, "as_percent_of_their_mean_size": 21.0}, "from_that_mean": {"r²SCAN": {"sign": "as of holes", "Hall_density_1e22_per_cm3": 69.6, "Hall_density_per_atom": 9.0, "Hall_mobility_for_each_nm_of_path_cm2_V_s": 0.126}, "PBEsol": {"sign": "as of holes", "Hall_density_1e22_per_cm3": 75.8, "Hall_density_per_atom": 9.8, "Hall_mobility_for_each_nm_of_path_cm2_V_s": 0.116}, "LAK": {"sign": "as of holes", "Hall_density_1e22_per_cm3": 61.9, "Hall_density_per_atom": 8.01, "Hall_mobility_for_each_nm_of_path_cm2_V_s": 0.142}, "HSE06": {"sign": "as of holes", "Hall_density_1e22_per_cm3": 67.1, "Hall_density_per_atom": 8.68, "Hall_mobility_for_each_nm_of_path_cm2_V_s": 0.131}, "r²SCAN with spin–orbit coupling": {"sign": "as of holes", "Hall_density_1e22_per_cm3": 71.7, "Hall_density_per_atom": 9.27, "Hall_mobility_for_each_nm_of_path_cm2_V_s": 0.122}}, "by_band_in_r²SCAN_for_equal_paths": {"about": "The bands near the Fermi level, upwards in energy, but for those with next to no part. Two that a screw axis sticks together on a face of the zone count as one.", "bands": [{"percent_of_the_conductivity": 23.5, "part_of_the_mean_Hall_coefficient_1e-10_m3_C": 0.41}, {"percent_of_the_conductivity": 41.7, "part_of_the_mean_Hall_coefficient_1e-10_m3_C": 0.016}, {"percent_of_the_conductivity": 34.7, "part_of_the_mean_Hall_coefficient_1e-10_m3_C": -0.336}]}, "magnetoresistance": {"about": "The rise of the resistivity in a field, in % and to no finer than 0.001, for equal paths. It depends only on the field times the path. A mean is over fields and currents along x, y and z. These values have no lab check.", "transverse_mean": {"r²SCAN": {"100 T nm": 0.6, "1000 T nm": 16.0}, "PBEsol": {"100 T nm": 0.59, "1000 T nm": 16.0}, "LAK": {"100 T nm": 0.6, "1000 T nm": 16.0}, "HSE06": {"100 T nm": 0.6, "1000 T nm": 16.0}, "r²SCAN with spin–orbit coupling": {"100 T nm": 0.56, "1000 T nm": 16.0}}, "longitudinal_mean": {"r²SCAN": {"100 T nm": 0.14, "1000 T nm": 4.7}, "PBEsol": {"100 T nm": 0.15, "1000 T nm": 4.9}, "LAK": {"100 T nm": 0.13, "1000 T nm": 4.4}, "HSE06": {"100 T nm": 0.13, "1000 T nm": 4.7}, "r²SCAN with spin–orbit coupling": {"100 T nm": 0.14, "1000 T nm": 4.6}}}, "Fermi_surface": {"r²SCAN": {"rho_lambda_1e-16_ohm_m2": 7.1, "mean_speed_1e5_m_s": 6.83, "ballistic_conductance_1e15_S_m2": {"(001)": 1.07, "(110)": 1.04, "(111)": 1.07}}, "PBEsol": {"rho_lambda_1e-16_ohm_m2": 7.09, "mean_speed_1e5_m_s": 6.54, "ballistic_conductance_1e15_S_m2": {"(001)": 1.07, "(110)": 1.04, "(111)": 1.07}}, "LAK": {"rho_lambda_1e-16_ohm_m2": 7.12, "mean_speed_1e5_m_s": 6.77, "ballistic_conductance_1e15_S_m2": {"(001)": 1.06, "(110)": 1.04, "(111)": 1.07}}, "HSE06": {"rho_lambda_1e-16_ohm_m2": 7.09, "mean_speed_1e5_m_s": 9.56, "ballistic_conductance_1e15_S_m2": {"(001)": 1.06, "(110)": 1.04, "(111)": 1.08}}, "r²SCAN with spin–orbit coupling": {"rho_lambda_1e-16_ohm_m2": 7.12, "mean_speed_1e5_m_s": 6.78, "ballistic_conductance_1e15_S_m2": {"(001)": 1.06, "(110)": 1.04, "(111)": 1.07}}}, "at_0_K": {"Hall_coefficient_1e-10_m3_C": {"r²SCAN": {"equal_mean_free_paths": 0.09, "equal_relaxation_times": 0.283}}, "largest_change_of_a_component_with_finer_meshes_and_sheets_in_r²SCAN": {"equal_mean_free_paths": {"1e-10_m3_C": 0.0, "percent_of_the_largest_component": 0.1}, "equal_relaxation_times": {"1e-10_m3_C": 0.0, "percent_of_the_largest_component": 0.1}}}, "copper_calculated_likewise": {"Hall_coefficient_at_295_K_1e-10_m3_C": {"with_the_phonons'_scattering": {"r²SCAN": -0.399, "PBEsol": -0.389, "RPBE": -0.477}, "equal_mean_free_paths": {"r²SCAN": -0.357, "PBEsol": -0.358, "LAK": -0.35, "HSE06": -0.375}, "equal_relaxation_times": {"r²SCAN": -0.452, "PBEsol": -0.453, "LAK": -0.444, "HSE06": -0.472}}, "transverse_magnetoresistance_at_100_T_nm_percent": {"r²SCAN": 0.027, "PBEsol": 0.027, "LAK": 0.027, "HSE06": 0.028}}, "structure_in_r²SCAN": {"conventional_cell": {"lengths_A": [5.9153, 5.9153, 5.9153], "angles_deg": [90.0, 90.0, 90.0]}, "primitive_vectors_A": [[0.0, 2.9577, 2.9577], [2.9577, 0.0, 2.9577], [2.9577, 2.9577, 0.0]], "fractional_sites": [["Ni", 0.25, 0.25, 0.25], ["Ni", 0.75, 0.75, 0.75], ["Cu", 0.0, 0.0, 0.0], ["Sn", 0.5, 0.5, 0.5]]}, "notes_on_the_results": {"doubts": ["In HSE06 the program warned of a possible lower state, with a gap or unpaired spins, though true metals can get that warning too. None was searched for.", "Its lattice has imaginary harmonic phonons at 295 K in r²SCAN, PBEsol and RPBE, of up to 3.9i meV. Whether the real crystal keeps this structure wasn't calculated.", "In r²SCAN its bands' parts of the mean Hall coefficient for equal paths nearly cancel, so unequal scattering could change even its sign."]}, "run_times": ["r²SCAN relaxation of the crystal, with a search for lower electronic states, in our DFT code (4 atoms): 35 s on 32 vCPUs (AMD EPYC 9755).", "r²SCAN Fermi sheets at 295 K, with their orbits in a magnetic field, in our DFT code (4 atoms): 76 s on 16 vCPUs (AMD EPYC).", "r²SCAN Fermi sheets at 0 K, with their orbits in a magnetic field, in our DFT code, 2 runs (4 atoms): 11 to 36 s each on 16 vCPUs (AMD EPYC, Intel Xeon).", "PBEsol Fermi sheets at 295 K, with their orbits in a magnetic field, in our DFT code (4 atoms): 82 s on 16 vCPUs (Intel Xeon).", "LAK Fermi sheets at 295 K, with their orbits in a magnetic field, in our DFT code (4 atoms): 57 s on 16 vCPUs (Intel Xeon).", "HSE06 Fermi sheets at 295 K, with their orbits in a magnetic field, in our DFT code (4 atoms): 57 s on 16 vCPUs (AMD EPYC).", "r²SCAN with spin–orbit coupling Fermi sheets at 295 K, with their orbits in a magnetic field, in our DFT code (4 atoms): 167 s on 16 vCPUs (Intel Xeon).", "r²SCAN phonons and their Hall coefficient, in our DFT code (4 atoms): 590 s on 32 vCPUs (AMD EPYC 9755).", "PBEsol relaxation of the crystal, with a search for lower electronic states, in our DFT code (4 atoms): 27 s on 32 vCPUs (AMD EPYC 9755).", "PBEsol phonons and their Hall coefficient, in our DFT code (4 atoms): 814 s on 32 vCPUs (AMD EPYC 9755).", "RPBE relaxation of the crystal, with a search for lower electronic states, in our DFT code (4 atoms): 30 s on 32 vCPUs (AMD EPYC 9755).", "RPBE phonons and their Hall coefficient, in our DFT code (4 atoms): 850 s on 32 vCPUs (AMD EPYC 9755)."]}